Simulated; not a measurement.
{"formula": "Ga2TeS2", "space_group": "Cc", "property": "point defect", "of": {"defect": "Mg on Ga's site", "site": ["Ga", "4a", 0.1481, 0.4065, 0.4809]}, "method": {"name": "r²SCAN+rVV10 supercell at one k-point, searched from several starting structures in PBEsol, corrected for its size, and set against HSE06's band edges", "program": "VASP 6.6.1, with our DFT code for the band edges and the permittivity, and pydefect 0.10.1 for the correction", "known_error": "Twenty-four acceptors' levels were 0.26 eV from measured ones on average, and mostly too deep, and localised holes were up to 0.8 eV too deep; formation energies were 0.5 eV off for Schottky and Frenkel pairs, nearly all in halides, and a like calculation of neutral oxygen vacancies was 0.8 eV off."}, "notes": ["Charges from +1 to −1 were calculated, in a supercell of 50 atoms whose images lie 10.5 Å apart. There, at one mean-value k-point, away from Γ, VASP relaxed twelve defect structures with PBEsol, and then, with r²SCAN+rVV10, the best at each charge that the defect held. A relaxation stops, often at its first step in the second functional, once it is predicted to gain under 4 meV more in the first or 8 meV in the second, and that gain is counted. One that runs out of steps may have up to 50 meV left. The size correction (after Kumagai and Oba) uses a static permittivity of 9.4 to 14.1 by axis. Of two sites it is on the one that is lowest at a charge of −1, by 0.22 eV in PBEsol. Its other charges were started only there, and on another site its levels may differ.", "The remaining notes are on the crystal's structure and ground state.", "The gap in r²SCAN+rVV10 is typically 20 to 30% too narrow, by our tests.", "With spin–orbit coupling a gap in r²SCAN+rVV10 is usually too narrow, so it needn't be nearer the real one than the gap without."], "caution": "Some of these results are doubtful; see the notes after them.", "structure": {"cell": {"a": 11.956, "b": 6.483, "c": 7.385, "beta": 119.77}, "sites": [["Ga", "4a", 0, 0.0707, 0], ["Ga", "4a", 0.1481, 0.4065, 0.4809], ["Te", "4a", 0.3529, 0.3598, 0.0979], ["S", "4a", 0.0313, 0.4126, 0.1149], ["S", "4a", 0.1877, 0.0886, 0.6061]], "relaxed_in": "r²SCAN+rVV10", "starting_structure": "a calculated one from the Open Quantum Materials Database"}, "values": {"host_band_gap_eV": 2.53, "stable_charges": [0, -1], "further_charges_may_be_stable": true, "transition_levels": [{"charges": "0/-1", "above_valence_band_eV": 0.52, "below_conduction_band_eV": 2.01, "kind": "hole localised at the defect"}], "formation_energy_with_fermi_level_at_valence_band_top_eV": {"+1": 1.87, "0": 1.49, "-1": 2.01}, "formation_energy_with_fermi_level_in_mid_gap_eV": 0.75, "growth_for_these_energies": {"favours_the_defect": "most", "chemical_potentials_from_elements_at_0_K_eV": {"Mg": -2.77, "Ga": -0.88}, "in_equilibrium_with": ["the phases into which the crystal would decompose, in its place", "solid Ga₂S₃ from the Materials Project", "solid Ga₂Te₃ from the Materials Project", "solid Ga₂Te₅ from the Materials Project", "solid MgGa₂S₄ from the Materials Project"]}, "unpaired_electrons": {"0": 1, "-1": 0}, "capture_of_a_carrier": {"charge_before": 0, "captures": "electron", "zero_phonon_line_eV": 2.01, "relaxation_energy_eV": 0.35, "mean_phonon_energy_meV": 30, "huang_rhys_factor": 11.7, "classical_barrier_to_nonradiative_capture_eV": 1.97, "emission_peak_if_radiative_eV": 1.66, "emission_width_at_300_K_eV": 0.33}}, "ground_state": {"method": "r²SCAN+rVV10", "program": "our DFT code", "energy_above_hull_meV_per_atom": 58, "magnetic_order": "none"}, "notes_on_the_results": {"notes": ["Aligned by the mean electrostatic potential, HSE06's valence-band top lies 0.32 eV below r²SCAN+rVV10's, and its conduction-band bottom 0.24 eV above r²SCAN+rVV10's, whose gap is 1.97 eV with the supercell's settings. These values leave out spin–orbit coupling, which narrows the ground state's gap by 0.11 eV. Unless it is said below, a deep level stays put while those edges move, so its depth changes by that edge's shift.", "At the level (0/−1) the hole is localised on a single S (one with 1 Ga and 1 Mg neighbours). Its energy is taken from the orbital that it empties, in the distorted cell with that orbital filled, since r²SCAN would spread it out, and moves with the valence-band top from r²SCAN to HSE06. It isn't known whether the defect can turn positive, since no starting structure put a second hole into the first one's distortion.", "At a charge of −1, it has 3 S at 2.33 to 2.49 Å and 1 Te at 2.80 Å, where Ga had 3 S at 2.21 to 2.38 Å and 1 Te at 2.63 Å. At a charge of 0 the defect has the localised hole. 53% of its orbital is on one S, with 15% on another S nearby. The first S's bond to Ga, of 2.17 Å, lengthens by 0.07 Å, and its bond to Mg, of 2.33 Å, lengthens by 0.11 Å.", "At a charge of +1 it or the atoms near it can rearrange, but the best such structure that was found misses being stable by 0.37 eV where it comes nearest: it has 3 S at 2.38 to 2.49 Å and 1 Te at 2.70 Å, where Ga had 3 S at 2.21 to 2.38 Å and 1 Te at 2.63 Å, and lies 0.7 Å off the site, and one S atom has moved 1.1 Å off its site, and two S have formed a bond of 2.09 Å.", "These energies put the crystal 40 meV per atom above its competing phases of other formulas, so it is taken as level with them, which narrows the chemical potentials' range or fixes them.", "At a charge of 0 the defect can capture an electron from the conduction-band bottom, which frees 2.01 eV. The atoms then move, by 3.4 amu^½ Å in mass-weighted distance, and give 0.35 eV to phonons, so the emission peaks at 1.66 eV. Of that relaxation, 0.09 eV is the correction for the cell's size, mostly for the ions' polarisation beyond it. The motion and its forces are only those within the cell. By the forces that set off that motion, the phonons' mean energy is 30 meV, and so the Huang–Rhys factor is 12. That makes the band 0.24 eV wide at half its height in the cold, and 0.33 eV at 300 K. The two states' parabolas cross 2.0 eV up, which is the classical barrier to capture without light. Any error in HSE06's gap passes into these energies. Stiff modes rule the phonons' mean energy, so the Huang–Rhys factor is a lower bound. In our tests in GaN, this method's emission peaks were 0.15 to 0.9 eV too low.", "At a charge of −1 at least one starting structure didn't settle, or rearranged the whole cell, and is left out.", "With the Fermi level less than 0.52 eV below the conduction-band bottom its energy is below zero, so it would form until it had pushed the Fermi level back.", "Only the nearest neighbours are listed, so longer bonds may be left out. HSE06 often makes so wide a gap too narrow, by a few tenths of an eV or, in the widest, by over 2 eV, so levels may lie further from one edge or both than is given, and one just inside the true gap may be missed. The edges' error also passes into the formation energies of charged states, and of those with a shallow or localised carrier.", "The remaining notes are on the crystal's structure and ground state.", "The crystal lies 58 meV per atom above another structure of this formula, one from the Materials Project in space group I4_1md."]}, "run_times": {"this_property": ["Our DFT code, r²SCAN single point, 2 runs (10 atoms): 8 s (36 k-points) and 23 s (180 k-points) on 4 vCPUs (AMD EPYC).", "Our DFT code, r²SCAN single point with band energies (10 atoms, 36 k-points, bands at 90 k-points): 10 s on 16 vCPUs (AMD EPYC).", "Our DFT code, r²SCAN single point with band energies, 3 runs (10 atoms): from 8 s (36 k-points, bands at 5 k-points) to 23 s (100 k-points, bands at 4 k-points) on 4 vCPUs, summing to 42 s.", "Our DFT code, HSE06 single point with band energies (10 atoms, 36 k-points, bands at 1 k-point): 84 s on 16 vCPUs (Intel Xeon).", "Our DFT code, r²SCAN DFPT Γ-point phonons, permittivity and Born charges with their ground state (10 atoms, 60 k-points, further k-points of its own for the field's response): 44 s on 16 vCPUs (AMD EPYC).", "pydefect, finite-size charge corrections, 15 runs: 2 to 4 s each on 4 vCPUs, summing to 39 s.", "Its runs, timed or not, include those on the perfect crystal, and any on an element, but not those behind its hull of competing phases."]}}